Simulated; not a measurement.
{"formula": "C6H16GeI2P2", "space_group": "P-1", "property": "effective masses", "method": {"name": "r²SCAN+rVV10 without spin–orbit coupling or phonons, as the bare bands' conductivity masses, averaged over each edge's carriers at 300 K", "program": "The DFT code and BoltzTraP2 26.3.1"}, "notes": ["A carrier's mass is the harmonic mean over directions.", "The distance to the next band is the least at one k-point, among the states within 0.1 eV of the edge.", "Spin–orbit coupling on its heavy atoms can change the masses markedly.", "Coordinates of k are in the reciprocal axes of the conventional cell.", "The remaining notes are on the crystal's structure and ground state.", "In a crystal of molecules, the gap in r²SCAN+rVV10 was typically 35 to 45% narrower than by G₀W₀ in our tests."], "caution": "Some of these results are doubtful; see the notes after them.", "values": {"electron_mass_mₑ": 1.0, "electron_masses_by_direction_mₑ": {"at 16° from [101]": 0.53, "at 20° from [1−10]": 1.4, "at 29° from [11−1]": 3.1}, "electron_density_of_states_mass_mₑ": 1.5, "effective_density_of_conduction_states_at_300_K_per_cm3": 4.5e+19, "conduction_bottom_at": "zone-boundary point k = (0, 0, 0.5)", "distance_to_the_next_conduction_band_eV": 0.25, "hole_mass_mₑ": 4.6, "hole_masses_by_direction_mₑ": {"at 13° from the normal to the ab plane": 2.0, "at 16° from [110]": 8.6, "at 12° from [1−10]": 22}, "hole_density_of_states_mass_mₑ": 5.6, "effective_density_of_valence_states_at_300_K_per_cm3": 3.4e+20, "valence_top_at": "zone-boundary point k = (0, 0, 0.5)", "distance_to_the_next_valence_band_eV": 0.08}, "structure": {"cell": {"a": 7.548, "b": 7.656, "c": 12.426, "alpha": 74.79, "beta": 81.24, "gamma": 73.4}, "sites": [["Ge", "2i", 0.1971, 0.2819, 0.1698], ["C", "2i", 0.0095, 0.8992, 0.3019], ["C", "2i", 0.1124, 0.9382, 0.6498], ["C", "2i", 0.241, 0.5386, 0.6745], ["C", "2i", 0.2872, 0.7047, 0.8469], ["C", "2i", 0.3381, 0.782, 0.1561], ["C", "2i", 0.3789, 0.8408, 0.3674], ["P", "2i", 0.1239, 0.7149, 0.7514], ["P", "2i", 0.2389, 0.9375, 0.2491], ["H", "2i", 0.0259, 0.7657, 0.3642], ["H", "2i", 0.0509, 0.1147, 0.7692], ["H", "2i", 0.0557, 0.9279, 0.5765], ["H", "2i", 0.1568, 0.5418, 0.6098], ["H", "2i", 0.2532, 0.9546, 0.624], ["H", "2i", 0.2428, 0.828, 0.8825], ["H", "2i", 0.2652, 0.4015, 0.7324], ["H", "2i", 0.2489, 0.8145, 0.0886], ["H", "2i", 0.2953, 0.5797, 0.9148], ["H", "2i", 0.3227, 0.9159, 0.4333], ["H", "2i", 0.3481, 0.6383, 0.2045], ["H", "2i", 0.3737, 0.5671, 0.6371], ["H", "2i", 0.382, 0.6925, 0.3979], ["H", "2i", 0.4226, 0.6995, 0.7996], ["H", "2i", 0.4757, 0.7985, 0.121], ["H", "2i", 0.4802, 0.1447, 0.6581], ["I", "2i", 0.1262, 0.2264, 0.9613], ["I", "2i", 0.2558, 0.3225, 0.4018]], "relaxed_in": "r²SCAN+rVV10", "starting_structure": "a measured one from the Crystallography Open Database"}, "ground_state": {"method": "r²SCAN+rVV10", "program": "dft", "energy_above_hull_meV_per_atom": 24, "magnetic_order": "none"}, "notes_on_the_results": {"on_the_method": {"known_error": "We have no test on crystals of molecules or on bands as narrow as its holes', whose masses depend strongly on the functional, and whose real carriers often hop as small polarons."}}, "run_times": {"this_property": ["r²SCAN+rVV10 single point with band energies, 5 runs (54 atoms, 18 k-points): from 24 s (bands at 46 k-points) to 85 s (bands at 320 k-points) on 16 vCPUs (Intel Xeon), summing to 4.8 min.", "BoltzTraP2, band interpolation and Boltzmann transport (54 atoms, 4 bands, 557 irreducible k-points): 3 s on 4 vCPUs (AMD EPYC).", "Together these used 77 vCPU-minutes."]}}